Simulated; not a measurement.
{"formula": "CaLaIrGe2", "space_group": "C2/m", "property": "optical response and colour of a metal", "method": {"name": "r²SCAN", "program": "dft", "known_error": "In our tests on 21 metals, its reflectance near 633 nm missed the measured one by 4 percentage points in the median, but by 19 to 28 in copper, TiN and AuAl₂, and in an earlier test by 38 in VN."}, "notes": ["The spectrum is that of independent particles, without local fields or spin–orbit coupling. The free electrons' damping isn't calculated, but taken as 0.1 eV. The transitions between bands are smeared by 0.1 eV, and their lifetimes, which would smooth peaks and dips, are left out.", "A reflectance is a flat surface's at normal incidence, and the colour is that of its mirror reflection in daylight. They and ε are means over polarisations. The film is free-standing and has that mean ε, and the sunlight is AM1.5G. The sphere is far smaller than the wavelength, and a value for a range is a mean over photon energy.", "r²SCAN misplaces the f levels of La, so the transitions from or to them are unreliable.", "The lowest plasmon is taken as the first energy at which ε₁ rises through zero with an ε₂ under 2, or under 5 if that zero is sharp. The strongest peak of energy loss can lie far higher. Over 8 eV ε₁ often grazes zero, so the plasmon can be many eV wide, and another zero could have counted. Its energy hasn't been tested against measurement."], "structure": {"cell": {"a": 11.102, "b": 4.339, "c": 10.619, "beta": 117.04}, "sites": [["Ca", "4i", 0.0092, 0, 0.3366], ["La", "4i", 0.1945, 0, 0.1186], ["Ir", "4i", 0.2748, 0, 0.6631], ["Ge", "4i", 0.3321, 0, 0.4474], ["Ge", "4i", 0.4892, 0, 0.1195]], "relaxed_in": "r²SCAN", "starting_structure": "a calculated one, made by putting other elements into a structure from the Materials Project or the Crystallography Open Database and relaxing it with the learned potential PET-OMat"}, "values": {"unscreened_plasma_energy_of_free_electrons_eV": 3.07, "least_unscreened_plasma_energy_over_polarisations_eV": 1.65, "polarisation_of_plasmon_and_onset": "in the direction in which the crystal conducts best", "lowest_plasmon_eV": 14.34, "interband_onset_eV": null, "reflectance_percent": {"450 nm": 44, "550 nm": 45, "633 nm": 45, "650 nm": 45}, "permittivity_at_633_nm": {"ε1": 4.8, "ε2": 15}, "interband_ε2": {"0.5 eV": 38, "0.75 eV": 23, "1 eV": 19, "1.25 eV": 17, "1.5 eV": 16, "2 eV": 15, "3 eV": 11, "5 eV": 8.1}, "colour_CIELAB": {"L*": 73, "a*": -1, "b*": 1, "C*": 1}, "sunlight_absorbed_by_an_opaque_piece_percent": 51, "daylight_through_a_10_nm_film_percent": 30, "width_of_hyperbolic_range_eV": 0.0, "absorption_of_a_small_sphere_in_water_um2_per_um3": {"400 to 700 nm": 16, "700 to 1350 nm": 6.6}, "mean_interband_ε2_from_800_to_2500_nm": 21}, "ground_state": {"method": "r²SCAN", "program": "dft", "energy_above_hull_meV_per_atom": 56, "magnetic_order": "none"}, "notes_on_the_results": {"notes": ["The free electrons' plasma energy is 3.07 eV (4.2 along b, 2.9 at 41° from c and 1.6 at 14° from a). The plasmon is given for light polarised in the direction in which the crystal conducts best. That polarisation's ε₁ first rises through zero at 1.69 eV, but with an ε₂ of 14 that is too damped to count as a plasmon. The lowest zero that is sharp, or has little loss, is the plasmon at 14.34 eV.", "For light polarised in the direction in which the crystal conducts best, the ε₂ of the transitions between bands is already over 1 at 0.3 eV, the lowest energy that is looked at, so no onset is given. A clear window, in which it stays under 1 just above the plasmon, is looked for only where the plasmon lies under 5 eV.", "At 633 nm, by axis, ε is 0.25 + 14i along b, 5.1 + 13i at 58° from c and 9.1 + 17i at 31° from a. Depending on the polarisation, the reflectance runs from 38 to 48%, a contrast of 10 points.", "The absorption of a small sphere of it in water has no strong, clear peak between 0.5 and 5 eV, but rises to 60 μm² per μm³ by 5 eV. The sphere's plasmon needs ε₁ near −3.5 and a small ε₂.", "From 3.87 eV to 6.00 eV, ε₁ is negative for one polarisation and positive for another, and that is the widest of several such stretches. But to count as hyperbolic it has to be larger in size than ε₂ in both, and no such range is 0.05 eV wide. Within that stretch it comes nearest at 4.12 eV, where ε is −1.1 + 10i at 13° from c and 2.1 + 10i at 14° from a."]}, "run_times": {"this_property": ["r²SCAN single point with independent-particle optics (10 atoms, 288 k-points, 144-point k-mesh for the optics, 176 bands, k·p interpolation between the k-points): 57 s on 16 vCPUs (AMD EPYC)."]}}